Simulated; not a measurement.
{"formula": "LaMg4In15", "space_group": "P4/mmm", "property": "orbital make-up of the electronic states", "method": {"name": "r²SCAN, with Löwdin's projections of the states", "program": "our DFT code", "known_error": "In our tests on 61 crystals, our DFT code and VASP agreed within 0.05 eV on a centre and 1 point on a share nine times in ten, but another choice of orbitals often changes a share by 10 to 60% of itself, and typically moves a centre by 0.1 eV, or by 0.3 for an early metal's d and 0.7 for a metal's p."}, "notes": ["Our DFT code projects the states on free atoms' orbitals, made orthogonal by Löwdin's method, and our own script averages over energy, so counts and shares are approximate.", "A shell's centre is the mean energy of the middle 80% of its filled states, over all its element's atoms, and its marks are the means around their 10% and 90% points. Its count includes its share of the bonds, so a formally empty shell has one too.", "Energies are from the Fermi level, and states are counted down to −12 eV, or −17 for La 5d, In 5s and In 5p. A shell may have gaps between its marks, so its centre is a mean and needn't be a level. Weight in a distant band can pull a mark far out, and the centre too.", "Densities of states are of both spins, and are converged to about 5%, except beside narrow peaks and in dips. Those at the Fermi level are averaged over about 0.1 eV, so beside a steep edge they take in its tail.", "The rest of the states lies in shells that aren't named, such as most elements' outer s, or in no orbital, as between the atoms. Most metals' empty p shells aren't projected on, so their neighbours' counts and shares take in part of that weight.", "The d shell of La is wide enough to take in part of the neighbours' states, so its weight in the filled states and at the Fermi level can be too high.", "The f shell of La is empty in the free atom, so its count is mixed in from other states, and its weight in the filled states and at the Fermi level depends much on the projection.", "These states are calculated without spin–orbit coupling, which would split In 5p."], "values": {"filled_shells": {"La 5d": {"electrons_per_atom": 2.5, "centre_eV": -2.24, "lower_mark_eV": -5.8, "upper_mark_eV": -0.3}, "La 4f": {"electrons_per_atom": 0.1, "centre_eV": -1.21, "lower_mark_eV": -3.7, "upper_mark_eV": -0.1}, "In 5s": {"electrons_per_atom": 1.3, "centre_eV": -5.02, "lower_mark_eV": -8.5, "upper_mark_eV": -1.2}, "In 5p": {"electrons_per_atom": 2.1, "centre_eV": -3.29, "lower_mark_eV": -7.4, "upper_mark_eV": -0.6}}, "states_at_the_fermi_level_per_eV_per_atom": 0.41, "mean_states_per_eV_per_atom_in_ranges_from_the_fermi_level": {"−1.5 to 0 eV": 0.42, "−0.3 to 0 eV": 0.42, "0 to 0.3 eV": 0.44, "0 to 1.5 eV": 0.47}, "shares_at_the_fermi_level_percent": {"In 5p": 58, "In 5s": 20, "La 5d": 10, "La 4f": 1, "the rest": 11}, "states_at_the_fermi_level_per_eV_per_atom_of_its_element": {"La 5d": 0.82, "La 4f": 0.11, "In 5s": 0.11, "In 5p": 0.32}}, "structure": {"cell": {"a": 4.62, "c": 23.276}, "sites": [["La", "1a", 0, 0, 0], ["Mg", "2g", 0, 0, 0.2028], ["Mg", "2g", 0, 0, 0.4022], ["In", "1c", 0.5, 0.5, 0], ["In", "2e", 0, 0.5, 0.5], ["In", "2h", 0.5, 0.5, 0.2048], ["In", "2h", 0.5, 0.5, 0.4022], ["In", "4i", 0, 0.5, 0.108], ["In", "4i", 0, 0.5, 0.3029]], "relaxed_in": "r²SCAN", "starting_structure": "a calculated one from the Alexandria database"}, "ground_state": {"method": "r²SCAN", "program": "our DFT code", "energy_above_hull_meV_per_atom": 29, "magnetic_order": "none"}, "notes_on_the_results": {"notes": ["Within 1.5 eV of the Fermi level the density of states, per eV and atom and averaged over about 0.1 eV, is highest (0.53) at +1.15 eV. Within 1.5 eV of the Fermi level it is lowest (0.38) at −0.80 eV."]}, "run_times": {"this_property": ["Our DFT code, r²SCAN single point with density of states (20 atoms, 192 k-points, 588-point k-mesh for the density of states): 44 s on 16 vCPUs (AMD EPYC)."]}}